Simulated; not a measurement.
{"formula": "K3Ca2PtO6", "space_group": "C2/m", "property": "plasma frequency and Fermi velocity", "method": {"name": "r²SCAN", "program": "The DFT code and BoltzTraP2 26.3.1", "known_error": "In our tests on 28 metals, its plasma frequencies missed the measured ones by 13% in the median and were mostly too high, most of all in the magnets Fe and FeSn, at 1.7 and 2.6 times the measured."}, "notes": ["BoltzTraP2 interpolated the bands from 880 irreducible k-points. The sums over the Fermi surface are at 300 K, without spin–orbit coupling. The plasma frequency is Drude's, unscreened. All electrons are taken to have one mean free path λ, which isn't calculated. Correlations that make electrons heavier are left out.", "These are the figures of the magnetic order that is given, and can change much with that order.", "The remaining notes are on the crystal's structure and ground state.", "The ground state's two gaps alone don't show whether spin–orbit coupling has inverted the bands.", "Without a U, r²SCAN can turn an insulating oxide or halide with moments into a metal.", "The magnetic orders were compared without spin–orbit coupling, which is strong on Pt, and can change which is lowest.", "r²SCAN can give a metal moments that are too large, or that the real one lacks, and can choose the wrong order."], "caution": "The crystal's structure or ground state is in some doubt; see the notes after the results.", "structure": {"cell": {"a": 5.822, "b": 10.021, "c": 6.373, "beta": 107.99}, "sites": [["K", "2a", 0, 0, 0], ["K", "4g", 0, 0.3314, 0], ["Ca", "4h", 0, 0.166, 0.5], ["Pt", "2d", 0, 0.5, 0.5], ["O", "4i", 0.2684, 0, 0.6885], ["O", "8j", 0.2083, 0.3541, 0.686]], "relaxed_in": "r²SCAN", "starting_structure": "a calculated one from the Alexandria database"}, "values": {"plasma_frequency_eV": 0.76, "rms_fermi_velocity_1e5_m_per_s": 0.79, "resistivity_times_mean_free_path_1e-16_ohm_m2": 71.6, "lowest_plasma_frequency_eV": 0.58, "highest_plasma_frequency_eV": 0.91, "resistivity_times_mean_free_path_along_best_axis_1e-16_ohm_m2": 50.4, "resistivity_times_mean_free_path_along_worst_axis_1e-16_ohm_m2": 117, "spin_polarisation_of_current_percent": -100}, "ground_state": {"method": "r²SCAN", "program": "dft", "energy_above_hull_meV_per_atom": 17, "magnetic_order": "ferromagnetic", "kind_of_order_is_decided_in_this_method": false}, "notes_on_the_results": {"notes": ["The plasma frequency is 0.91 eV at 18° from the normal to the bc plane, 0.74 at 18° from c and 0.58 along b, with a root mean square of 0.76.", "The resistivity times λ is 50.4 × 10⁻¹⁶ Ω m² at 11° from [101], 74.2 at 6° from [10−1] and 117 along b, with a harmonic mean of 71.6.", "The mean plasma frequency is 0.01 eV for the majority spin and 0.76 eV for the minority spin, which add in squares. In these sums the two spins have 0.00 and 0.52 states per eV and atom. With one relaxation time, the current's spin polarisation is 100%, in favour of the minority spin.", "The remaining notes are on the crystal's structure and ground state.", "The magnetic order is undecided, since the lowest states are too close to rank with confidence.", "The ground state's Fermi level lies about 0.2 eV below a gap of about 2.4 eV, with 1 hole between them for every 12 atoms.", "Spin–orbit coupling takes the ground state's largest spin moment from 0.34 to 0.14 μB."]}, "run_times": {"this_property": ["r²SCAN single point with band energies, 5 runs (12 atoms, 720 k-points, spin-polarised): from 49 s (bands at 320 k-points) to 84 s (bands at 336 k-points) on 16 vCPUs (Intel Xeon), summing to 6.0 min.", "BoltzTraP2, band interpolation and Boltzmann transport, 3 runs (12 atoms, 6 bands): from 3 s (336 irreducible k-points) to 5 s (880 irreducible k-points) on 4 vCPUs (AMD EPYC), summing to 12 s.", "Together these used 96 vCPU-minutes."]}}